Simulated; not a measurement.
{"property": "core-level binding energies and their shifts (XPS)", "surface": "bare Mo(110)", "species": "NiCp2 (bis(cyclopentadienyl)nickel), after a reaction on the surface. It is split into C10H9Ni (bonded to the surface's Mo) and H (bonded to the surface's Mo). Within the adsorbate 6 Ni–C and 1 C–H bonds opened.", "structure_from": "r²SCAN+rVV10 in our DFT code relaxed it, after a search with a learned potential. That search was for the whole adsorbate and met this product on the way, so other products may lie lower, and the barrier to it wasn't calculated. In that functional it lies at -5.43 eV from the clean slab and the free adsorbate.", "series": ["Core levels of the products of the adsorption of the compounds MCp2 on bare Mo(110), changing the central atom M", "Core levels of the products of the adsorption of NiCp2 on the close-packed faces of bare metals, changing the metal", "Core levels of the products of the adsorption of NiCp2 on the metals, nitrides and oxides that meet in selective deposition, changing the surface"], "slab": "The slab was cut from the bulk crystal, with 4 atomic layers. The lowest 2 are held at the bulk's places. Here its cell has 64 Mo, Ni, 10 C and 10 H in all, on 1.12 nm², which makes 0.89 of the added species per nm².", "definition": "A binding energy is the energy that takes one electron out of that atom's core shell, with the other electrons relaxed and the nuclei held, as in the main line of an X-ray photoelectron spectrum (XPS). It counts from the Fermi level. For a shift from a gas, the clean face's work function is added. A shift is this line less the other, so that a positive one is a higher binding energy. Its initial-state part is the change in the depth of the shell's Kohn–Sham level without a hole, and its final-state part is the rest, which is negative where the hole is better screened. Satellites, multiplets and vibrations are left out.", "method": "Plane-wave PAW DFT in VASP 6.6.1, in r²SCAN, RPBE and PBEsol, all on that one structure, with a cutoff of 450 eV, real-space projectors, Gaussian smearing of 0.15 eV, a Γ-centred 3×3 mesh, and the Coulomb kernel cut off across the vacuum. The PAW files are Mo_sv, Ni, C and H. Each energy is the difference of two self-consistent total energies, with and without the hole (ΔSCF). The hole is spherical and has no spin, and the rest of the core is frozen. The runs have no spin. The electron goes to the Fermi level. Our own classical correction, for a charge and its mirror image with the calculated dipole, takes out the repulsion of the hole's periodic images. Charges are Bader's, from critic2, and count the hole's own. They're only a rough guide to a shift, since a hole makes its atom's basin swell, and the border between two atoms of one element moves easily. So a species' gain of Bader electrons overstates what the hole draws from the slab, most of all where its atom is bonded to the surface. A bond here is a distance within about 0.4 Å of the sum of two covalent radii.", "scale": "The calculation gives only differences, so each functional is made to match one measured line of each element, which no shift depends on: Ni 2p3/2 at 852.8 eV from the Fermi level in NiAl (as given by Hsu et al., 1988); C 1s at 290.84 eV in CH4 gas (as given by Wang and Chong, 2025); Mo 3d5/2 at 227.9 eV from the Fermi level in molybdenum (as given by the X-Ray Data Booklet).", "known_errors": "Our lab check was on faces of metals, clean and with atoms or small molecules. r²SCAN missed 19 measured shifts of the substrate's own top atoms by 0.07 eV on average, or 20% of their mean size (RPBE by 0.06 eV and PBEsol by 0.06 eV), and by 0.1 at most, and had the right sign in 15 of the 15 of 0.2 eV or more. It missed 34 binding energies by 0.20 eV on average, or 0.05% (RPBE by 0.26 eV and PBEsol by 0.27 eV), and by 0.7 at most. In a change of those from one species or surface to another it missed by 0.29 eV, or 23% of the changes' mean size. That met our own marks. It had no case like this one, with such a species on this sort of substrate, so these values' errors may be larger. A transition metal's own line in a compound is less sure: r²SCAN missed 6 measured shifts of Ti, Cr, Fe and Co between gases by 0.45 eV on average, or 18% (HSE06 by 0.30 eV). The scale of Ni is set in a metallic crystal, and carries over to other materials less well. On such scales r²SCAN's binding energies of gases were off from measurements by -0.1 to +0.1 eV for Sn, -1.2 to -0.3 eV for Ti, -1.1 to -0.3 eV for Cr, +0.3 to +0.4 eV for Fe and +0.2 to +0.9 eV for Co (at most 0.3%), and no other element was tested. A distance between such a line and another element's has that error too, and shifts between like compounds should be surer. On the molecules by which we chose the PAW files, r²SCAN's shifts differed on average from those of all-electron PySCF, whose whole core relaxes, by 0.08 eV for Ni (8%; 3 molecules; 0.23 eV in the final-state part alone), 0.05 eV for C (1%; 10 molecules; 0.03 eV in the final-state part alone) and 0.17 eV for Mo (3%; 4 molecules; 0.04 eV in the final-state part alone). In tests on Al, Cu or Ru, a line moved by 0.02 eV on average and 0.07 at most with the holes twice as far apart, at the same coverage (6 holes, in PBEsol); by 0.01 eV on average and 0.02 at most with a finer k-mesh (6 holes, in PBEsol); by 0.04 eV on average and 0.14 at most with a cutoff of 600 eV and exact projectors (6 holes, in r²SCAN). At the top of a tall species the holes' distance moved one by 0.11 eV. No thicker slab of a metal was tested. No shift of a surface species from a free molecule was checked against measurements, and such a one also has the error of the face's vacuum level. The lines are for this coverage, and include the field of the species in the other cells. In three PBEsol tests outside metals, a quarter of the coverage moved a line by 0.14 to 0.37 eV, or 14 to 27% of the species' change to the vacuum level. A line also depends on its structure: bonds 0.02 Å shorter moved one molecule's Hf 4f by 0.22 eV.", "not_calculated": "The lines of 2 further sorts of atom in or beside the species.", "substrate": {"about": "Its own lines are of a hole in a supercell of 64 atoms of the bulk crystal, at the slab's calculated lattice. The scales' crystals have lattices of their own, so even a pure metal's line can differ a little from the one that sets its scale.", "binding_energy_eV": {"Mo 3d5/2": {"r²SCAN": 227.9, "RPBE": 227.9, "PBEsol": 227.9}}, "clean_face's_work_function_eV": {"r²SCAN": 4.63, "RPBE": 4.45, "PBEsol": 4.74}, "work_function_with_the_species_in_r²SCAN_eV": 3.66}, "lines": [{"line": "Ni 2p3/2", "atom": "Ni1", "which_is": "Ni in C10H9Ni, bonded to 4 C, and to 4 Mo of the surface", "atoms_like_it_with_itself": 1, "bond_lengths_ang": {"C": [1.99, 2.04, 2.08, 2.09], "surface Mo": [2.4, 2.43, 2.75, 2.78]}, "height_over_the_clean_face's_outermost_heavy_atom_ang": 1.8, "binding_energy_eV": {"r²SCAN": 853.21, "RPBE": 853.21, "PBEsol": 853.21}, "shifts": [{"from": "free Ni(CO)4's Ni bonded to 4 C", "eV": {"r²SCAN": -3.98, "RPBE": -3.99, "PBEsol": -3.83}, "initial-state_part_in_r²SCAN_eV": -1.3, "final-state_part_in_r²SCAN_eV": -2.68}], "in_r²SCAN": {"bader_charge_without_and_with_the_hole_e": [-0.02, 0.13], "species'_gain_of_bader_electrons_with_the_hole": 0.85, "correction_for_the_hole's_images_already_included_eV": 0.0}}, {"line": "C 1s", "atom": "C2", "which_is": "C in C10H9Ni, bonded to 2 C, and to 3 Mo of the surface", "atoms_like_it_with_itself": 1, "bond_lengths_ang": {"C": [1.43, 1.53], "surface Mo": [2.2, 2.38, 2.39]}, "height_over_the_clean_face's_outermost_heavy_atom_ang": 1.7, "binding_energy_eV": {"r²SCAN": 283.61, "RPBE": 283.68, "PBEsol": 283.88}, "shifts": [{"from": "free CH4's C bonded to 4 H", "eV": {"r²SCAN": -2.6, "RPBE": -2.71, "PBEsol": -2.22}, "initial-state_part_in_r²SCAN_eV": 2.09, "final-state_part_in_r²SCAN_eV": -4.69}], "in_r²SCAN": {"bader_charge_without_and_with_the_hole_e": [-0.55, -1.23], "species'_gain_of_bader_electrons_with_the_hole": 0.93, "correction_for_the_hole's_images_already_included_eV": 0.0}}, {"line": "C 1s", "atom": "C3", "which_is": "C in C10H9Ni, bonded to H and 2 C, and to 3 Mo of the surface", "atoms_like_it_with_itself": 1, "bond_lengths_ang": {"H": [1.12], "C": [1.46, 1.51], "surface Mo": [2.38, 2.4, 2.59]}, "height_over_the_clean_face's_outermost_heavy_atom_ang": 1.8, "binding_energy_eV": {"r²SCAN": 284.46, "RPBE": 284.51, "PBEsol": 284.64}, "shifts": [{"from": "free CH4's C bonded to 4 H", "eV": {"r²SCAN": -1.74, "RPBE": -1.88, "PBEsol": -1.46}, "initial-state_part_in_r²SCAN_eV": 2.58, "final-state_part_in_r²SCAN_eV": -4.32}], "in_r²SCAN": {"bader_charge_without_and_with_the_hole_e": [-0.39, -1.22], "species'_gain_of_bader_electrons_with_the_hole": 0.83, "correction_for_the_hole's_images_already_included_eV": 0.0}}, {"line": "C 1s", "atom": "C4", "which_is": "C in C10H9Ni, bonded to H and 2 C, and to 2 Mo of the surface", "atoms_like_it_with_itself": 1, "bond_lengths_ang": {"H": [1.1], "C": [1.46, 1.53], "surface Mo": [2.16, 2.63]}, "height_over_the_clean_face's_outermost_heavy_atom_ang": 2.0, "binding_energy_eV": {"r²SCAN": 283.95, "RPBE": 284.01, "PBEsol": 284.13}, "shifts": [{"from": "free CH4's C bonded to 4 H", "eV": {"r²SCAN": -2.26, "RPBE": -2.39, "PBEsol": -1.97}, "initial-state_part_in_r²SCAN_eV": 2.17, "final-state_part_in_r²SCAN_eV": -4.43}], "in_r²SCAN": {"bader_charge_without_and_with_the_hole_e": [-0.4, -1.24], "species'_gain_of_bader_electrons_with_the_hole": 0.86, "correction_for_the_hole's_images_already_included_eV": 0.0}}, {"line": "C 1s", "atom": "C5", "which_is": "C in C10H9Ni, bonded to H and 2 C, and to Mo of the surface", "atoms_like_it_with_itself": 3, "bond_lengths_ang": {"H": [1.08], "C": [1.44, 1.46], "surface Mo": [2.38]}, "height_over_the_clean_face's_outermost_heavy_atom_ang": 2.5, "binding_energy_eV": {"r²SCAN": 283.84, "RPBE": 283.87, "PBEsol": 283.99}, "shifts": [{"from": "free CH4's C bonded to 4 H", "eV": {"r²SCAN": -2.37, "RPBE": -2.52, "PBEsol": -2.11}, "initial-state_part_in_r²SCAN_eV": 2.03, "final-state_part_in_r²SCAN_eV": -4.4}], "in_r²SCAN": {"bader_charge_without_and_with_the_hole_e": [-0.22, -1.23], "species'_gain_of_bader_electrons_with_the_hole": 0.88, "range_of_the_like_atoms'_initial-state_shifts_from_this_one_eV": [-0.04, 0.07], "correction_for_the_hole's_images_already_included_eV": 0.0}}, {"line": "C 1s", "atom": "C6", "which_is": "C in C10H9Ni, bonded to H, 2 C and Ni", "atoms_like_it_with_itself": 4, "bond_lengths_ang": {"H": [1.08], "C": [1.43, 1.44], "Ni": [1.99]}, "height_over_the_clean_face's_outermost_heavy_atom_ang": 3.2, "binding_energy_eV": {"r²SCAN": 284.1, "RPBE": 284.13, "PBEsol": 284.24}, "shifts": [{"from": "free CH4's C bonded to 4 H", "eV": {"r²SCAN": -2.11, "RPBE": -2.27, "PBEsol": -1.86}, "initial-state_part_in_r²SCAN_eV": 2.09, "final-state_part_in_r²SCAN_eV": -4.2}], "in_r²SCAN": {"bader_charge_without_and_with_the_hole_e": [-0.11, -1.23], "species'_gain_of_bader_electrons_with_the_hole": 0.92, "range_of_the_like_atoms'_initial-state_shifts_from_this_one_eV": [-0.02, 0.18], "correction_for_the_hole's_images_already_included_eV": -0.01}}, {"line": "Mo 3d5/2", "atom": "Mo7", "which_is": "surface Mo bonded to 10 Mo, and to 2 C and Ni of the species", "atoms_like_it_with_itself": 2, "bond_lengths_ang": {"Mo": "2.71 to 3.20", "species C": [2.39, 2.44], "species Ni": [2.75]}, "height_over_the_clean_face's_outermost_heavy_atom_ang": 0.1, "binding_energy_eV": {"r²SCAN": 227.69, "RPBE": 227.69, "PBEsol": 227.71}, "shifts": [{"from": "the substrate's own line", "eV": {"r²SCAN": -0.2, "RPBE": -0.2, "PBEsol": -0.19}, "initial-state_part_in_r²SCAN_eV": -0.05, "final-state_part_in_r²SCAN_eV": -0.15}], "in_r²SCAN": {"bader_charge_without_and_with_the_hole_e": [0.3, -0.15], "range_of_the_like_atoms'_initial-state_shifts_from_this_one_eV": [0.0, 0.07], "correction_for_the_hole's_images_already_included_eV": 0.0}}, {"line": "Mo 3d5/2", "atom": "Mo8", "which_is": "surface Mo bonded to H and 10 Mo", "atoms_like_it_with_itself": 2, "bond_lengths_ang": {"H": [1.89], "Mo": "2.65 to 3.11"}, "height_over_the_clean_face's_outermost_heavy_atom_ang": 0.0, "binding_energy_eV": {"r²SCAN": 227.7, "RPBE": 227.69, "PBEsol": 227.68}, "shifts": [{"from": "the substrate's own line", "eV": {"r²SCAN": -0.2, "RPBE": -0.21, "PBEsol": -0.21}, "initial-state_part_in_r²SCAN_eV": -0.13, "final-state_part_in_r²SCAN_eV": -0.07}], "in_r²SCAN": {"bader_charge_without_and_with_the_hole_e": [0.11, -0.34], "range_of_the_like_atoms'_initial-state_shifts_from_this_one_eV": [0.0, 0.09], "correction_for_the_hole's_images_already_included_eV": 0.0}}, {"line": "Mo 3d5/2", "atom": "Mo9", "which_is": "surface Mo bonded to 10 Mo, and to Ni and C of the species", "atoms_like_it_with_itself": 1, "bond_lengths_ang": {"Mo": "2.63 to 3.43", "species Ni": [2.43], "species C": [2.63]}, "height_over_the_clean_face's_outermost_heavy_atom_ang": 0.1, "binding_energy_eV": {"r²SCAN": 227.85, "RPBE": 227.83, "PBEsol": 227.84}, "shifts": [{"from": "the substrate's own line", "eV": {"r²SCAN": -0.05, "RPBE": -0.07, "PBEsol": -0.06}, "initial-state_part_in_r²SCAN_eV": 0.05, "final-state_part_in_r²SCAN_eV": -0.1}], "in_r²SCAN": {"bader_charge_without_and_with_the_hole_e": [0.2, -0.25], "correction_for_the_hole's_images_already_included_eV": 0.0}}, {"line": "Mo 3d5/2", "atom": "Mo10", "which_is": "surface Mo bonded to H and 10 Mo, and to C of the species", "atoms_like_it_with_itself": 2, "bond_lengths_ang": {"H": [2.13], "Mo": "2.63 to 3.14", "species C": [2.38]}, "height_over_the_clean_face's_outermost_heavy_atom_ang": 0.0, "binding_energy_eV": {"r²SCAN": 227.7, "RPBE": 227.7, "PBEsol": 227.7}, "shifts": [{"from": "the substrate's own line", "eV": {"r²SCAN": -0.19, "RPBE": -0.2, "PBEsol": -0.2}, "initial-state_part_in_r²SCAN_eV": -0.12, "final-state_part_in_r²SCAN_eV": -0.07}], "in_r²SCAN": {"bader_charge_without_and_with_the_hole_e": [0.13, -0.33], "range_of_the_like_atoms'_initial-state_shifts_from_this_one_eV": [0.0, 0.12], "correction_for_the_hole's_images_already_included_eV": 0.0}}], "agreement_of_the_functionals": {"shifts_whose_sign_they_agree_on": 9, "shifts_whose_sign_they_disagree_on": 0, "other_shifts_within_0.1_eV_of_zero_in_one_or_more": 1, "their_mean_span": "0.24 eV, or 15% of the shifts' mean size"}, "clean_face's_top_atoms'_binding_energies_in_r²SCAN_eV": ["Mo bonded to 10 Mo, 0.0 Å deep: 227.71", "Mo bonded to 14 Mo, 2.1 Å deep: 228.03"], "structure": {"about": "In Å, with z along the outward normal. The atoms with lines are numbered, and the rest of the species and the slab's nearest atoms follow.", "cell_ang": [[10.891, 0.0, 0.0], [-3.63, 10.268, 0.0], [0.0, 0.0, 21.0]], "atoms": ["Ni1 0.00 0.00 0.00", "C2 3.31 -0.39 -0.16", "C3 -3.31 0.51 0.01", "C4 2.79 1.01 0.15", "C5 -2.31 1.35 0.67", "C6 -1.37 0.50 1.36", "Mo7 1.73 -1.27 -1.73", "Mo8 5.45 -3.82 -1.84", "Mo9 0.98 1.43 -1.71", "Mo10 -4.55 1.33 -1.85", "C -2.89 -0.92 0.24", "C -1.63 -0.86 0.99", "H -2.53 2.36 0.98", "H -4.38 0.80 0.20", "H -3.63 -1.64 0.62", "H -1.29 -1.71 1.57", "H -0.82 0.82 2.23", "C 2.45 -1.25 0.60", "C 1.46 -0.50 1.33", "C 1.61 0.88 0.99", "H 2.66 -2.29 0.80", "H 0.94 -0.88 2.20", "H 1.26 1.71 1.60", "H 3.49 1.80 0.47", "H 4.21 -2.95 -0.71", "Mo 3.66 1.29 -1.81", "Mo 4.55 -1.24 -1.76", "Mo -3.63 -1.29 -1.82", "Mo -1.79 1.34 -1.65", "Mo -0.98 -1.38 -1.71", "Mo -3.59 2.57 -3.96", "Mo 0.04 3.89 -1.84", "Mo 4.54 -5.11 -3.96", "Mo 6.33 -2.57 -4.00", "Mo -5.44 0.02 -3.98", "Mo -5.42 3.85 -1.85", "Mo 1.84 2.59 -3.98", "Mo 6.36 -6.35 -1.86", "Mo 0.87 -2.54 -3.96", "Mo 2.70 -3.81 -1.82", "Mo 8.18 -3.88 -1.85", "Mo 2.72 0.03 -3.95", "Mo -0.01 0.02 -3.90", "Mo -6.32 2.60 -4.00", "Mo 3.61 -2.54 -3.96", "Mo 7.27 -5.12 -3.97", "Mo -2.72 0.01 -3.96", "Mo -0.87 2.58 -3.96"]}, "run_times": ["the ground state of a slab in VASP, in PBEsol and then RPBE and then r²SCAN (85 atoms): 2,901 s on 16 vCPUs (Intel Xeon).", "a core hole of a slab in VASP, in PBEsol and then RPBE and then r²SCAN, 10 runs (85 atoms): 2,177 to 4,174 s each on 16 vCPUs (AMD EPYC, Intel Xeon)."]}